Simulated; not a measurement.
{"formula": "CrF3", "space_group": "Fd-3m", "property": "relaxed structure and formation energy", "method": {"name": "r²SCAN+U (U = 1 eV on Cr)", "program": "dft", "known_error": "On oxides and halides with a U in our tests, it missed measured formation enthalpies by 0.03 eV per atom and volumes by 1% on average. Its competing phases and elements may have used any of our builds. Put on one zero, their energies agreed within 0.13 meV per atom in nine of ten, but about one magnetic run in fifty ended in another state."}, "notes": ["A learned potential took the relaxation's first steps, and DFT finished it. No distortion of lower symmetry was looked for, except any that an order of spins or orbitals brings, so the crystal may be unstable against one.", "The hull is built from a list of measured and predicted phases of these elements, in the same method. Most of those were relaxed by a learned potential and then loosely by DFT, which in a few left the potential's cell as it was.", "The energies of the metals with a U, and of O₂, F₂ and Cl₂, each have a shift that is fitted to measured formation enthalpies.", "In our tests on fluorides of Cr and Co, the method favoured the metal's higher valence by about 0.2 eV per metal atom, which bears on the energy above the hull.", "The formation energy is relative to Cr's fitted energy and F₂'s fitted energy.", "Its gap is called direct or indirect in the zone of the magnetic cell, which is twice as large as the crystal's primitive cell and folds its bands.", "In our tests on five chlorides and bromides, the gap in r²SCAN with a U was up to 1.5 eV too narrow. We have tested no fluoride, whose gap may be several eV too narrow.", "r²SCAN+U can choose the wrong magnetic order, or give one to a crystal that really has none."], "caution": "Some of these results are doubtful; see the notes after them.", "values": {"formation_energy_eV_per_atom": -3.025, "energy_above_hull_meV_per_atom": 19, "band_gap_eV": 3.45, "gap_is_direct": true, "least_direct_gap_eV": 3.45, "density_g_per_cm3": 2.75, "volume_Å3_per_atom": 16.45, "magnetic_order": "antiferromagnetic", "kind_of_order_is_decided_in_this_method": true, "net_moment_μB_per_formula_unit": 0.0, "dimensions_of_bonding": 3, "is_polar": false, "nearest_neighbours_Å": {"Cr–F": 1.91}, "neighbours": {"Cr": "6 F at 1.91 Å [CrF₆ octahedron]", "F": "2 Cr at 1.91 Å (141° apart)"}, "shortest_distances_of_other_pairs_Å": {"Cr–Cr": 3.6}, "lowest_mixture_of_other_formulas": [{"formula": "Cr2F7", "space_group": "P2_1", "share_of_atoms": 0.562, "formation_energy_eV_per_atom": -2.795, "structure_is_by_analogy": true}, {"formula": "Cr2F5", "space_group": "C2/c", "share_of_atoms": 0.438, "formation_energy_eV_per_atom": -2.889, "structure_is_from": "the Materials Project"}], "energy_above_that_mixture_meV_per_atom": -189}, "measured": ["Measured on CrF3 (R-3c): density 3.8 g/cm³ (288 to 298 K).", "Measured on CrF3 (rhombohedral, R-3c): density 3.78 g/cm³ (specific gravity).", "Measured on CrF3 (R-3c): density 3.78 g/cm³ (specific gravity, anhydrous).", "Measured on CrF3 (R-3c): formation enthalpy -1173 kJ/mol (298 K).", "Measured on CrF3 (R-3c): formation enthalpy -1159 kJ/mol (298 K).", "Measured on CrF3 (R-3c): formation enthalpy -265.2 kcal/mol (298 K)."], "structure": {"origin_choice": 2, "cell": {"a": 10.174}, "sites": [["Cr", "16c", 0, 0, 0], ["F", "48f", 0.3131, 0.125, 0.125]], "relaxed_in": "r²SCAN+U (U = 1 eV on Cr)", "before_relaxation": {"source": "a calculated one from the Open Quantum Materials Database", "space_group": "Fd-3m", "origin_choice": 2, "cell": {"a": 9.856}, "sites": [["Cr", "16c", 0, 0, 0], ["F", "48f", 0.3248, 0.125, 0.125]]}}, "notes_on_the_results": {"notes": ["Through its 6 F, Cr shares corners with 6 Cr (Cr–F–Cr 141°).", "The crystal lies 19 meV per atom above another structure of this formula, a measured one (COD 2102652) in space group R-3c. That structure has a formation energy of −3.044 eV per atom and 11.6 Å³ per atom, and is listed with 8 atoms in its primitive cell. On its own mesh of k-points, that structure's gap is 3.6 eV in r²SCAN+U (a full calculation may find another magnetic order, and a gap that differs by about 1 eV).", "In rougher runs, whose k-points may differ, another magnetic order lies only 1.4 meV per Cr above the one that is given, and has a gap in r²SCAN+U that is about 0.5 eV narrower.", "In its magnetic order, a distortion shifts atoms by up to 0.02 Å, which is averaged out in the structure that is given.", "Occupations of the d shells' natural orbitals, out of 1 for each spin, with U = 1 eV on Cr: Cr, majority 0.97 × 3, 0.23 × 2 and minority 0.19 × 2, 0.09 × 2, 0.08."]}, "run_times": {"relaxation_and_ground_state": ["The learned potential PET-OMat, first guess at the structure, which DFT may not use (16 atoms): 11 s on 4 vCPUs (AMD EPYC).", "r²SCAN+U single point, 8 runs: from 6 s (16 atoms, 4×4×4 k-mesh, light settings) to 24 s (32 atoms, 32 k-points, spin-polarised, light settings) on 4 vCPUs (AMD EPYC), summing to 2.0 min.", "r²SCAN+U single point, 2 runs (spin-polarised): 10 s (16 atoms, 6×6×6 k-mesh) and 20 s (32 atoms, 108 k-points) on 16 vCPUs (AMD EPYC).", "r²SCAN+U relaxation, 2 runs (spin-polarised, 5 steps): 8 s (16 atoms, 4×4×4 k-mesh) and 24 s (32 atoms, 36 k-points) on 16 vCPUs (AMD EPYC).", "r²SCAN+U single point with band energies, 2 runs (32 atoms, 108 k-points, spin-polarised): 38 s (bands at 6 k-points) and 42 s (bands at 29 k-points) on 16 vCPUs (AMD EPYC).", "Together these used 47 vCPU-minutes."]}}